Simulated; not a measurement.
{"formula": "ZnS", "space_group": "P3m1", "property": "dielectric response", "method": {"name": "r²SCAN perturbation theory, at 0 K", "program": "dft", "known_error": "In our tests against measurements, in r²SCAN, electronic permittivities of main-group and closed-shell compounds were typically 4% too high (65 crystals), and static ones under 20 were 4% off (85, mostly measured at room temperature)."}, "notes": ["The indices and the reflectance, at normal incidence, hold well below the gap and above the vibrations, and the polarisability is by Clausius and Mossotti's relation. A single permittivity is a mean over directions, and the single index and the reflectance follow from the mean electronic permittivity. The principal indices are listed lowest first, and the birefringence is their spread.", "Tensors have x along a and y in the plane of a and b, and a Born tensor is that of the atom at its site's listed position, with a row for each direction of the field. An element's sites are numbered in the structure's order.", "The listed frequencies are harmonic, at Γ and transverse, with each degenerate set given once. Stability away from Γ wasn't calculated.", "The static permittivity is for a cell that keeps its shape, so it leaves out any part from a piezoelectric strain.", "The remaining notes are on the crystal's structure and ground state.", "The gap in r²SCAN is typically 20 to 30% too narrow, by our tests."], "caution": "Some of these results are doubtful; see the notes after them.", "values": {"static_permittivity": 8.48, "electronic_permittivity": 5.41, "ionic_permittivity": 3.07, "refractive_index": 2.33, "principal_refractive_indices": [2.323, 2.323, 2.332], "birefringence": 0.009, "reflectance_below_the_gap": 0.159, "electronic_polarisability_Å3_per_formula_unit": 5.56, "static_permittivity_tensor": [[8.41, 0, 0], [0, 8.41, 0], [0, 0, 8.61]], "electronic_permittivity_tensor": [[5.4, 0, 0], [0, 5.4, 0], [0, 0, 5.44]], "born_charges_e": [{"site": "Zn1", "mean": 1.99, "tensor": [[1.99, 0, 0], [0, 1.99, 0], [0, 0, 2.0]]}, {"site": "Zn2", "mean": 1.97, "tensor": [[1.94, 0, 0], [0, 1.94, 0], [0, 0, 2.03]]}, {"site": "Zn3", "mean": 1.97, "tensor": [[1.94, 0, 0], [0, 1.94, 0], [0, 0, 2.03]]}, {"site": "Zn4", "mean": 1.98, "tensor": [[1.97, 0, 0], [0, 1.97, 0], [0, 0, 1.99]]}, {"site": "Zn5", "mean": 1.99}, {"site": "Zn6", "mean": 1.98, "tensor": [[1.97, 0, 0], [0, 1.97, 0], [0, 0, 2.0]]}, {"site": "Zn7", "mean": 1.97, "tensor": [[1.94, 0, 0], [0, 1.94, 0], [0, 0, 2.03]]}, {"site": "Zn8", "mean": 1.98, "tensor": [[1.95, 0, 0], [0, 1.95, 0], [0, 0, 2.02]]}, {"site": "Zn9", "mean": 1.99}, {"site": "Zn10", "mean": 1.98, "tensor": [[1.97, 0, 0], [0, 1.97, 0], [0, 0, 1.99]]}, {"site": "Zn11", "mean": 1.99, "tensor": [[1.99, 0, 0], [0, 1.99, 0], [0, 0, 2.0]]}, {"site": "Zn12", "mean": 1.98, "tensor": [[1.95, 0, 0], [0, 1.95, 0], [0, 0, 2.02]]}, {"site": "Zn13", "mean": 1.99, "tensor": [[1.99, 0, 0], [0, 1.99, 0], [0, 0, 2.0]]}, {"site": "Zn14", "mean": 1.98, "tensor": [[1.95, 0, 0], [0, 1.95, 0], [0, 0, 2.02]]}, {"site": "S1", "mean": -1.98, "tensor": [[-1.97, 0, 0], [0, -1.97, 0], [0, 0, -2.01]]}, {"site": "S2", "mean": -1.97, "tensor": [[-1.94, 0, 0], [0, -1.94, 0], [0, 0, -2.03]]}, {"site": "S3", "mean": -1.98, "tensor": [[-1.96, 0, 0], [0, -1.96, 0], [0, 0, -2.01]]}, {"site": "S4", "mean": -1.98, "tensor": [[-1.97, 0, 0], [0, -1.97, 0], [0, 0, -2.01]]}, {"site": "S5", "mean": -1.99}, {"site": "S6", "mean": -1.98, "tensor": [[-1.95, 0, 0], [0, -1.95, 0], [0, 0, -2.03]]}, {"site": "S7", "mean": -1.97, "tensor": [[-1.94, 0, 0], [0, -1.94, 0], [0, 0, -2.03]]}, {"site": "S8", "mean": -1.98, "tensor": [[-1.98, 0, 0], [0, -1.98, 0], [0, 0, -1.99]]}, {"site": "S9", "mean": -1.99}, {"site": "S10", "mean": -1.98, "tensor": [[-1.97, 0, 0], [0, -1.97, 0], [0, 0, -2.01]]}, {"site": "S11", "mean": -1.98, "tensor": [[-1.97, 0, 0], [0, -1.97, 0], [0, 0, -2.01]]}, {"site": "S12", "mean": -1.98, "tensor": [[-1.98, 0, 0], [0, -1.98, 0], [0, 0, -1.99]]}, {"site": "S13", "mean": -1.98, "tensor": [[-1.97, 0, 0], [0, -1.97, 0], [0, 0, -2.01]]}, {"site": "S14", "mean": -1.98}], "infrared_active_frequencies_cm-1": [20, 20, 38, 38, 45, 45, 52, 52, 62, 62, 68, 68, 71, 71, 72, 88, 88, 126, 126, 156, 157, 179, 179, 192, 192, 196, 272, 274, 274, 275, 275, 276, 277, 279, 280, 280, 281, 285, 286, 286, 288, 338, 338, 338, 338, 339, 339, 339, 340, 340, 341, 342, 342, 342], "permittivity_that_each_adds": [0.0, 0.0, 0.0, 0.0, 0.0, 0.0, 0.0, 0.0, 0.0, 0.0, 0.0, 0.0, 0.0, 0.0, 0.0, 0.0, 0.0, 0.0, 0.0, 0.0, 0.0, 0.0, 0.0, 0.0, 0.0, 0.0, 1.06, 1.67, 0.01, 0.29, 0.03, 0.0, 0.0, 0.0, 0.01, 0.0, 0.0, 0.0, 0.0, 0.0, 0.0, 0.0, 0.0, 0.0, 0.0, 0.0, 0.0, 0.0, 0.0, 0.0, 0.0, 0.0, 0.0, 0.0], "other_optical_frequencies_cm-1": [], "highest_polar_longitudinal_frequency_cm-1": 343}, "measured": ["Measured on ZnS (phase not stated): electronic permittivity 5.1 (from n squared).", "Measured on ZnS (phase not stated): electronic permittivity 5.07 (square of refractive index, labelled sodium D line).", "Measured on ZnS (phase not stated): electronic permittivity 5.2.", "Measured on ZnS (F-43m): highest zone-centre phonon 276.9 cm⁻¹ (inelastic neutron scattering at room temperature).", "Measured on ZnS (F-43m): highest zone-centre phonon 277.5 cm⁻¹ (16 K, Raman scattering).", "Measured on ZnS (cubic, F-43m): refractive index 2.35 (at 633 nm, bulk).", "Measured on ZnS (sphalerite, F-43m): refractive index 2.37 (at 589 nm, mineral).", "Measured on ZnS (phase not stated): refractive index 2.37 (single value).", "Measured on ZnS (wurtzite, P63mc): size of the birefringence 0.004 (single crystal, at 1400 nm).", "Measured on ZnS (wurtzite, P63mc): size of the birefringence 0.02.", "Measured on ZnS (phase not stated): static permittivity 8.37 (single crystal).", "Measured on ZnS (β, F-43m): static permittivity 8.3.", "Measured on ZnS (phase not stated): static permittivity 8 (impurity-activated phosphor, unexcited, approximate value).", "Measured on ZnS (cubic, F-43m): zone-centre LO phonon 352 cm⁻¹ (300 K).", "Measured on ZnS (zincblende, F-43m): zone-centre LO phonon 352 cm⁻¹ (298 K).", "Measured on ZnS (zincblende, F-43m): zone-centre LO phonon 350 cm⁻¹ (298 K, Raman scattering)."], "structure": {"cell": {"a": 3.809, "c": 43.622}, "sites": [["Zn", "1a", 0, 0, 0], ["Zn", "1a", 0, 0, 0.143], ["Zn", "1a", 0, 0, 0.2861], ["Zn", "1a", 0, 0, 0.5003], ["Zn", "1a", 0, 0, 0.7144], ["Zn", "1b", "1/3", "2/3", 0.0714], ["Zn", "1b", "1/3", "2/3", 0.2145], ["Zn", "1b", "1/3", "2/3", 0.3575], ["Zn", "1b", "1/3", "2/3", 0.6431], ["Zn", "1b", "1/3", "2/3", 0.8572], ["Zn", "1c", "2/3", "1/3", 0.4289], ["Zn", "1c", "2/3", "1/3", 0.5718], ["Zn", "1c", "2/3", "1/3", 0.7858], ["Zn", "1c", "2/3", "1/3", 0.9287], ["S", "1a", 0, 0, 0.0535], ["S", "1a", 0, 0, 0.1966], ["S", "1a", 0, 0, 0.3397], ["S", "1a", 0, 0, 0.5539], ["S", "1a", 0, 0, 0.7679], ["S", "1b", "1/3", "2/3", 0.125], ["S", "1b", "1/3", "2/3", 0.2681], ["S", "1b", "1/3", "2/3", 0.411], ["S", "1b", "1/3", "2/3", 0.6966], ["S", "1b", "1/3", "2/3", 0.9108], ["S", "1c", "2/3", "1/3", 0.4823], ["S", "1c", "2/3", "1/3", 0.6253], ["S", "1c", "2/3", "1/3", 0.8393], ["S", "1c", "2/3", "1/3", 0.9822]], "relaxed_in": "r²SCAN", "starting_structure": "a calculated one from the Materials Project"}, "ground_state": {"method": "r²SCAN", "program": "dft", "energy_above_hull_meV_per_atom": 0, "magnetic_order": "none"}, "notes_on_the_results": {"notes": ["The k-mesh may be coarse for the vibrations. It wasn't refined further, since a small error in their forces would change the static permittivity by under 4%.", "Of the 3.07 that the ions add to the mean permittivity, 1.67 comes from the vibration at 274 cm⁻¹ (kinetic energy 67% S and 33% Zn), 1.06 from that at 272 cm⁻¹ (67% S and 33% Zn) and 0.29 from that at 275 cm⁻¹ (68% S and 32% Zn). The polar vibrations' mean frequency, weighted by what each adds and taken over inverse squares, is 273 cm⁻¹.", "The lowest optical vibration's kinetic energy is 68% Zn and 32% S, and the highest one's 69% S and 31% Zn."]}, "run_times": {"this_property": ["r²SCAN DFPT Γ-point phonons, permittivity and Born charges with their ground state (28 atoms, 49 k-points, further k-points of its own for the field's response): 1.7 min on 16 vCPUs (AMD EPYC)."]}}